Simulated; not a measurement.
{"formula": "Li14MgSi4", "space_group": "I-42d", "property": "electric field gradients and quadrupole couplings", "method": {"name": "r²SCAN", "program": "dft", "known_error": "In our tests on 74 crystals, 83 quadrupole couplings of various elements lay typically 10% from the measured ones, and within 25% four times in five, though small ones can be far off."}, "notes": ["The gradients are for atoms at rest. Vzz is the tensor's principal value of largest size. A coupling is the size of eQVzz/h, for the isotope's tabulated quadrupole moment Q (Stone, IAEA, INDC(NDS)-0833, 2021). A site's number counts its element's sites in the structure's order."], "caution": "The crystal's structure or ground state is in some doubt; see the notes after the results.", "values": {"sites": {"Li1": {"Vzz_1e21_V_per_m2": 0.026, "asymmetry": 0.57, "isotope": "7Li", "quadrupole_coupling_size_MHz": 0.025, "highest_NQR_line_MHz": 0.013}, "Li2": {"Vzz_1e21_V_per_m2": 0.24, "asymmetry": 0.46, "isotope": "7Li", "quadrupole_coupling_size_MHz": 0.23, "highest_NQR_line_MHz": 0.119}, "Li3": {"Vzz_1e21_V_per_m2": 0.23, "asymmetry": 0.32, "isotope": "7Li", "quadrupole_coupling_size_MHz": 0.221, "highest_NQR_line_MHz": 0.113}, "Li4": {"Vzz_1e21_V_per_m2": 0.23, "asymmetry": 0.24, "isotope": "7Li", "quadrupole_coupling_size_MHz": 0.223, "highest_NQR_line_MHz": 0.112}, "Mg": {"Vzz_1e21_V_per_m2": -0.42, "asymmetry": 0.0, "Vzz_axis": "along c", "isotope": "25Mg", "quadrupole_coupling_size_MHz": 2.01, "highest_NQR_line_MHz": 0.602}, "Si": {"Vzz_1e21_V_per_m2": 0.56, "asymmetry": 0.62}}}, "structure": {"cell": {"a": 10.663, "c": 10.663}, "sites": [["Li", "8d", 0.3759, 0.25, 0.125], ["Li", "16e", 0.0378, 0.6268, 0.0185], ["Li", "16e", 0.0998, 0.6266, 0.6646], ["Li", "16e", 0.155, 0.2165, 1.0001], ["Mg", "4a", 0, 0, 0], ["Si", "16e", 0.0407, 0.704, 0.4176]], "relaxed_in": "r²SCAN", "starting_structure": "a calculated one from the Materials Project"}, "ground_state": {"method": "r²SCAN", "program": "dft", "energy_above_hull_meV_per_atom": 0, "magnetic_order": "none"}, "notes_on_the_results": {"notes": ["The remaining notes are on the crystal's structure and ground state.", "In r²SCAN, a gap as narrow as this crystal's is often half the real one, or less."]}, "run_times": {"this_property": ["r²SCAN single point with electric field gradients (38 atoms, 4×4×4 k-mesh): 16 s on 16 vCPUs (Intel Xeon)."]}}